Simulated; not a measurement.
{"formula": "HgZnS2", "space_group": "P-4m2", "property": "piezoelectric response", "method": {"name": "r²SCAN, from the Berry phases and stresses of strained cells, the Born charges and the vibrations at Γ, at 0 K", "program": "dft", "known_error": "In our tests of r²SCAN on three crystals like wurtzite, d₃₃ was 2 to 20% from the measured one, and a soft crystal's coefficients, or those whose electrons' and atoms' parts largely cancel, can be much further off."}, "notes": ["The coefficients are the independent ones of one domain, in Voigt's notation, with x along a and y in the plane of a and b. e is for a held strain, and d for a free crystal.", "The values leave out spin–orbit coupling."], "caution": "The crystal's structure or ground state is in some doubt; see the notes after the results.", "values": {"largest_longitudinal_e_C_per_m2": 0.61, "largest_longitudinal_d_pC_per_N": 10.0, "largest_shear_d_pC_per_N": 21.7, "size_of_hydrostatic_d_pC_per_N": 0.0, "largest_longitudinal_g_mV_m_per_N": 68.3, "largest_thickness_coupling_k2_percent": 2.4, "largest_shear_thickness_coupling_k2_percent": 8.4, "largest_clamped_film_e31f_C_per_m2": 0.69, "largest_harvesting_figure_GPa": 3.4, "e_C_per_m2": {"e15": -0.65, "e31": -0.28}, "d_pC_per_N": {"d15": -21.7, "d31": -4.2}, "elastic_constants_GPa": {"C11": 105, "C12": 37.9, "C13": 59.8, "C33": 89.6, "C44": 30.0, "C66": 13.3}}, "structure": {"cell": {"a": 3.963, "c": 5.744}, "sites": [["Hg", "1a", 0, 0, 0], ["Zn", "1c", 0.5, 0.5, 0.5], ["S", "2g", 0, 0.5, 0.28]], "relaxed_in": "r²SCAN", "starting_structure": "a calculated one from the Open Quantum Materials Database"}, "ground_state": {"method": "r²SCAN", "program": "dft", "energy_above_hull_meV_per_atom": 34, "magnetic_order": "none"}, "notes_on_the_results": {"notes": ["The longitudinal e is largest in size along (x, y, z) = (0.82, 0.00, 0.58), at −0.61 C/m². Of that, +0.93 comes from the electrons with the atoms held, and −1.54 from the atoms' shifts.", "A plate's most nearly longitudinal thickness vibration has a coupling k² of up to 2.4%, with the plate's normal along (x, y, z) = (0.80, 0.00, 0.60). Along it, the static permittivity with the cell held is 15.4, and the stiffness against stretching is 110 GPa. A shear thickness vibration's k² is up to 8.4%, with the normal along a. Its motion is along (x, y, z) = (0.00, 0.00, 1.00), with an e of 0.65 C/m² in size and a stiffness at zero field of 30.0 GPa. The static permittivity along that normal is 17.4.", "In a film that its substrate holds in the plane, the transverse coefficient e₃₁,f, which is the charge on its faces for a stretch in the plane, is up to 0.69 C/m² in size, with the film's normal along (x, y, z) = (0.80, 0.00, 0.60). With that normal, e₃₁,f is +0.69 C/m² for a stretch along (x, y, z) = (−0.60, 0.00, 0.80), against +0.46 for one across that. Of the +0.69, −0.91 comes from the electrons with the atoms held, and +1.60 from the atoms' shifts, to which the vibration at 210 cm⁻¹ (80% S and 16% Zn, by kinetic energy) gives +0.83. The harvesting figure e₃₁,f²/ε is up to 3.4 GPa, with the normal along (x, y, z) = (0.79, 0.00, 0.62), where the film's relative permittivity is 15.7.", "In size, the largest longitudinal d is 10.0 pC/N, along (x, y, z) = (0.82, 0.00, 0.58). The largest voltage coefficient g of a plate with electrodes on its faces, which is d over the free crystal's permittivity, both along its normal, is 68.3 mV m/N, along (x, y, z) = (0.77, 0.00, 0.63). The largest shear coefficient of any cut is 21.7 pC/N in size, with the field along a, and the shear in a plane that contains the field. The crystal isn't polar, so an equal pressure on all sides gives no polarisation.", "The remaining notes are on the crystal's structure and ground state.", "Learned potentials relaxed some other structures of this formula and put them higher, and DFT didn't calculate them, so one may still be lower.", "Without spin–orbit coupling, a narrow gap in r²SCAN of a compound of Sb, Te, Hg or Tl can be too wide as well as too narrow."]}, "run_times": {"this_property": ["r²SCAN DFPT Γ-point phonons, permittivity and Born charges with their ground state (4 atoms, 256 k-points, 864-point k-mesh for the density and further k-points of its own for the field's response): 69 s on 4 vCPUs (AMD EPYC).", "r²SCAN single point with Berry-phase polarisation, 5 runs (4 atoms, 1,152 k-points): 26 to 73 s each on 4 vCPUs (AMD EPYC), summing to 3.9 min.", "Together these used 20 vCPU-minutes."]}}